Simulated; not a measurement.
{"formula": "Ho2Pt9Ge3", "space_group": "C2/c", "property": "Bader charges", "method": {"name": "r²SCAN, with Bader's analysis of the density", "program": "our DFT code", "known_error": "In our tests on ten compounds of lanthanides with 4f in the core, our DFT code's charge on the lanthanide was 0.03 to 0.08 e higher than VASP's, and no other element's differed by more."}, "notes": ["Sites are numbered by element in the order of the structure's list, and are given only where an element's atoms differ by 0.05 e or more.", "A Bader charge is not an oxidation state: in a salt it's usually smaller, and in an alloy it also counts how the atoms share the space.", "Our own script averages the atoms' charges, and gives any maximum of the density on a bond between two like atoms of a non-metal or metalloid to those atoms.", "Electrons between the atoms, as in an electride, count as an atom's unless the density has a maximum there.", "The values leave out spin–orbit coupling.", "The remaining notes are on the crystal's structure and ground state.", "Ho is calculated as trivalent, with its 4f electrons held in the core, so their moment and levels are left out. Its PAW file is pslibrary's, regenerated with an added f projector that was set by agreement with VASP.", "The ground state's values with spin–orbit coupling are our DFT code's without it, plus the changes that VASP finds in r²SCAN, since our DFT code can't add it with our PAW files that hold 4f electrons in the core."], "structure": {"cell": {"a": 13.39, "b": 7.766, "c": 10.039, "beta": 116.69}, "sites": [["Ho", "8f", 0.1685, 0.085, 0.2514], ["Pt", "4e", 0, 0.3652, 0.25], ["Pt", "8f", 0.0597, 0.0831, 0.925], ["Pt", "8f", 0.106, 0.3066, 0.7426], ["Pt", "8f", 0.115, 0.4109, 0.0807], ["Pt", "8f", 0.2229, 0.4183, 0.4208], ["Ge", "4c", 0.25, 0.25, 0], ["Ge", "8f", 0.0899, 0.229, 0.4974]], "relaxed_in": "r²SCAN", "starting_structure": "a calculated one from the Materials Project"}, "values": {"mean_charges_e": {"Ho": 1.8, "Pt": -0.64, "Ge": 0.71}, "charges_of_unlike_sites_e": {"Pt1": -0.58, "Pt2": -0.74, "Pt3": -0.57, "Pt4": -0.54, "Pt5": -0.72}, "mean_basin_volumes_Å3": {"Ho": 13.9, "Pt": 18.8, "Ge": 11.9}}, "ground_state": {"method": "r²SCAN", "program": "our DFT code", "energy_above_hull_meV_per_atom": 22, "magnetic_order_without_4f_moments": "none"}, "run_times": {"this_property": ["Our DFT code, r²SCAN single point with Bader charges (28 atoms, 192 k-points): 1.8 min on 16 vCPUs (Intel Xeon)."]}}